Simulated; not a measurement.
{"formula": "Rb2YCl5", "space_group": "Pnma", "property": "Bader charges", "method": {"name": "r²SCAN+rVV10, with Bader's analysis of the density", "program": "our DFT code", "known_error": "In our tests on over 100 crystals, our DFT code's and VASP's mean charges of an element differed by 0.01 e in the median, and by about 0.3 e at most, in perchlorates, where our DFT code's match a calculation with all the electrons."}, "notes": ["A Bader charge is not an oxidation state: in a salt it's usually smaller, and in an alloy it also counts how the atoms share the space.", "Our own script averages the atoms' charges, and gives any maximum of the density on a bond between two like atoms of a non-metal or metalloid to those atoms.", "The remaining notes are on the crystal's structure and ground state.", "The gap of a halide in r²SCAN+rVV10 is typically 25 to 35% too narrow, by our tests."], "values": {"mean_charges_e": {"Rb": 0.86, "Y": 2.19, "Cl": -0.78}, "mean_basin_volumes_Å3": {"Rb": 26.2, "Y": 14.2, "Cl": 31.8}}, "structure": {"cell": {"a": 12.827, "b": 8.717, "c": 8.069}, "sites": [["Rb", "8d", 0.1696, 0.0097, 0.0707], ["Y", "4c", 0.0052, 0.25, 0.5713], ["Cl", "4c", 0.0116, 0.25, 0.9054], ["Cl", "4c", 0.1806, 0.25, 0.3976], ["Cl", "4c", 0.3034, 0.25, 0.8545], ["Cl", "8d", 0.065, 0.5453, 0.667]], "relaxed_in": "r²SCAN+rVV10", "starting_structure": "a calculated one from the Alexandria database"}, "ground_state": {"method": "r²SCAN+rVV10", "program": "our DFT code", "energy_above_hull_meV_per_atom": 0, "magnetic_order": "none"}, "notes_on_the_results": {"notes": ["The remaining notes are on the crystal's structure and ground state.", "An estimate puts this formula's other structure higher. It rests on a stored DFT result in our DFT code's r²SCAN, shifted by a fit to the scale of our DFT code's r²SCAN+rVV10. Only the shift depends on a structure that a learned potential relaxed."]}, "run_times": {"this_property": ["Our DFT code, r²SCAN+rVV10 single point with Bader charges (32 atoms, 48 k-points): 33 s on 16 vCPUs (Intel Xeon)."]}}